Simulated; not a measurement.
{"formula": "Ba2Ti2O5", "space_group": "Pmmm", "property": "relaxed structure and formation energy", "method": {"name": "r²SCAN+U (U = 1.4 eV on Ti)", "program": "dft", "known_error": "On oxides and halides with a U in our tests, it missed measured formation enthalpies by 0.03 eV per atom and volumes by 1% on average. Its competing phases and elements may have used any of our builds. Put on one zero, their energies agreed within 0.13 meV per atom in nine of ten, but about one magnetic run in fifty ended in another state."}, "notes": ["A learned potential took the relaxation's first steps, and DFT finished it. No distortion of lower symmetry was looked for, except any that an order of spins or orbitals brings, so the crystal may be unstable against one.", "The hull is built from a list of measured and predicted phases of these elements, in the same method. Most of those were relaxed by a learned potential and then loosely by DFT, which in a few left the potential's cell as it was.", "The energies of the metals with a U, and of O₂, F₂ and Cl₂, each have a shift that is fitted to measured formation enthalpies.", "The states at the Fermi level are averaged over about 0.1 eV.", "A label such as Ti1 counts that element's sites, in the structure's order.", "The formation energy is relative to bcc Ba, Ti's fitted energy and O₂'s fitted energy.", "r²SCAN+U can choose the wrong magnetic order, or give one to a crystal that really has none."], "caution": "Some of these results are doubtful; see the notes after them.", "values": {"formation_energy_eV_per_atom": -3.146, "energy_above_hull_meV_per_atom": 34, "band_gap_eV": 0.0, "states_at_fermi_level_per_eV_per_atom": 0.14, "unenhanced_sommerfeld_coefficient_mJ_per_K2_per_mol_of_atoms": 0.32, "density_g_per_cm3": 5.77, "volume_Å3_per_atom": 14.39, "magnetic_order": "ferromagnetic", "kind_of_order_is_decided_in_this_method": false, "net_moment_μB_per_formula_unit": 0.53, "dimensions_of_bonding": 3, "is_polar": false, "nearest_neighbours_Å": {"Ti–O": 1.97, "Ba–O": 2.79}, "neighbours": {"Ba": "10 O at 2.79 to 2.88 Å", "Ti1": "6 O (2 at 2.00, 2 at 2.02 and 2 at 2.03 Å) [TiO₆ octahedron]", "Ti2": "4 O (2 at 1.97 and 2 at 2.00 Å) [TiO₄ square]", "O1, O2, O3 and O4": "2 Ti at 1.97 to 2.03 Å (180° apart) and 4 Ba at 2.79 to 2.88 Å"}, "shortest_distances_of_other_pairs_Å": {"Ba–Ti": 3.44, "Ba–Ba": 3.88}, "lowest_mixture_of_other_formulas": [{"formula": "Ba4Ti3O10", "space_group": "Fmm2", "share_of_atoms": 0.944, "formation_energy_eV_per_atom": -3.367, "structure_is_from": "the Materials Project"}, {"formula": "Ti", "share_of_atoms": 0.056}], "energy_above_that_mixture_meV_per_atom": 34}, "structure": {"cell": {"a": 4.008, "b": 4.04, "c": 8.001}, "sites": [["Ba", "2q", 0, 0, 0.2426], ["Ti", "1f", 0.5, 0.5, 0], ["Ti", "1h", 0.5, 0.5, 0.5], ["O", "1b", 0.5, 0, 0], ["O", "1e", 0, 0.5, 0], ["O", "1g", 0, 0.5, 0.5], ["O", "2t", 0.5, 0.5, 0.2534]], "relaxed_in": "r²SCAN+U (U = 1.4 eV on Ti)", "before_relaxation": {"source": "a calculated one from the Open Quantum Materials Database", "space_group": "Pmmm", "cell": {"a": 4.012, "b": 4.014, "c": 8.025}, "sites": [["Ba", "2q", 0, 0, 0.2438], ["Ti", "1f", 0.5, 0.5, 0], ["Ti", "1h", 0.5, 0.5, 0.5], ["O", "1b", 0.5, 0, 0], ["O", "1e", 0, 0.5, 0], ["O", "1g", 0, 0.5, 0.5], ["O", "2t", 0.5, 0.5, 0.256]]}}, "notes_on_the_results": {"notes": ["Through its 10 O, Ba shares faces with 5 Ba and 4 Ti, edges with 1 Ba and 4 Ti, and corners with 10 Ba. Through its 6 O, Ti1 shares faces with 8 Ba, and corners with 6 Ti (Ti–O–Ti 180°). Through its 4 O, Ti2 shares edges with 8 Ba, and corners with 4 Ti (Ti–O–Ti 180°).", "Another structure of this formula, one from the Materials Project in space group Imma, lies 14 meV per atom above the crystal.", "The lowest calculated mixture of competing phases rests on the fitted energy of Ti, with which that metal's compounds are usually off by 0.1 eV for each of its atoms, and seldom by over 0.3. Alloys and other metal-rich compounds of Ti are left out in r²SCAN+U, and one of them might lower the mixture.", "The magnetic order is undecided, since the lowest states are too close to rank with confidence.", "Occupations of the d shells' natural orbitals, out of 1 for each spin, with U = 1.4 eV on Ti: Ti1, majority 0.35, 0.27 × 2, 0.23, 0.16 and minority 0.27, 0.26, 0.16, 0.15 × 2; Ti2, majority 0.79, 0.26, 0.18, 0.11, 0.10 and minority 0.47, 0.25, 0.15, 0.11, 0.10.", "The electrons with a U may settle in several states, and this is the lowest that a search found in this cell.", "Its electrons could fill whole bands, but these overlap the next by at least 1.63 eV.", "The crystal comes out as a metal with its U, which suits insulators: a U favours moments, and an order of charges or orbitals that would open a gap can be missed."]}, "run_times": {"relaxation_and_ground_state": ["The learned potential PET-MAD, first guess at the structure, which DFT may not use (9 atoms): 12 s on 4 vCPUs (AMD EPYC).", "r²SCAN+U single point, 18 runs: from 8 s (9 atoms, 196 k-points, light settings) to 65 s (18 atoms, 98 k-points, spin-polarised, light settings) on 4 vCPUs (AMD EPYC), summing to 7.2 min.", "r²SCAN+U single point, 6 runs (spin-polarised): from 13 s (9 atoms, 648 k-points) to 59 s (18 atoms, 336 k-points) on 16 vCPUs (AMD EPYC), summing to 2.7 min.", "r²SCAN+U search for the lowest filling of the orbitals, 2 runs (9 atoms, 18 k-points, spin-polarised, light settings): 11 to 25 s each on 4 vCPUs (AMD EPYC).", "r²SCAN+U relaxation, 5 runs (spin-polarised): from 27 s (9 atoms, 648 k-points, 5 steps) to 2.9 min (18 atoms, 336 k-points, 11 steps) on 16 vCPUs (AMD EPYC), summing to 6.4 min.", "r²SCAN+U single point, 2 runs (9 atoms, spin-polarised, light settings): 10 s (48 k-points) and 29 s (224 k-points) on 4 vCPUs (AMD EPYC).", "r²SCAN+U single point (18 atoms, 324 k-points, spin-polarised): 3.8 min on 16 vCPUs (AMD EPYC).", "r²SCAN+U relaxation (18 atoms, 324 k-points, spin-polarised, 13 steps): 30 min on 32 vCPUs (AMD EPYC).", "r²SCAN+U single point with band energies (9 atoms, 672 k-points, bands at 292 k-points, spin-polarised): 14 s on 16 vCPUs (AMD EPYC).", "Together these used 20 vCPU-hours."]}}